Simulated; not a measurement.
{"formula": "GaAl2P3", "space_group": "Cc", "property": "point defect", "of": {"defect": "Ga vacancy"}, "method": {"name": "r²SCAN supercell at one k-point, searched from several starting structures in PBEsol, corrected for its size, and set against HSE06's band edges", "program": "VASP 6.6.1, with our DFT code for the band edges and the permittivity, and pydefect 0.10.1 for the correction", "known_error": "This sort of defect wasn't checked systematically, but donors' levels deeper than 0.1 eV were 0.4 eV from measured ones on average, and anion vacancies' 0.6 eV, and localised holes were up to 0.8 eV too deep; formation energies were 0.5 eV off for Schottky and Frenkel pairs, nearly all in halides, and a like calculation of neutral oxygen vacancies was 0.8 eV off."}, "notes": ["At a charge of −1 or above, the vacancy's holes can bond the anions around it in many ways. So further starting structures brought those anions together, or moved one towards the empty site. The most promising new structures, if any, were also relaxed in r²SCAN, and count where it finds them clearly lower. A still lower one isn't ruled out.", "The remaining notes are on the crystal's structure and ground state.", "The gap in r²SCAN is typically 20 to 30% too narrow, by our tests."], "caution": "Some of these results are doubtful; see the notes after them.", "structure": {"cell": {"a": 6.702, "b": 11.606, "c": 6.701, "beta": 109.48}, "sites": [["Ga", "4a", 0, 0.083, 0], ["Al", "4a", 0.0002, 0.2499, 0.5001], ["Al", "4a", 0.4996, 0.0834, 0.5], ["P", "4a", 0.3749, 0.4168, 0.1252], ["P", "4a", 0.3752, 0.2503, 0.6251], ["P", "4a", 0.3749, 0.0834, 0.125]], "relaxed_in": "r²SCAN", "starting_structure": "a calculated one from the Alexandria database"}, "values": {"host_band_gap_eV": 2.29, "stable_charges": [3, 1, -1, -2, -3], "further_charges_may_be_stable": true, "transition_levels": [{"charges": "+3/+1", "above_valence_band_eV": 0.55, "below_conduction_band_eV": 1.74}, {"charges": "+1/-1", "above_valence_band_eV": 1.06, "below_conduction_band_eV": 1.23}, {"charges": "-1/-2", "above_valence_band_eV": null, "below_conduction_band_eV": null}, {"charges": "-2/-3", "above_valence_band_eV": 1.77, "below_conduction_band_eV": 0.52, "kind": "hole localised at the defect"}], "formation_energy_with_fermi_level_at_valence_band_top_eV": {"+3": 1.53, "+2": 2.11, "+1": 2.62, "0": 4.2, "-1": 4.74, "-2": 6.03, "-3": 7.81}, "formation_energy_with_fermi_level_in_mid_gap_eV": 3.6, "growth_for_these_energies": {"favours_the_defect": "most", "chemical_potentials_from_elements_at_0_K_eV": {"Ga": -1.05}, "in_equilibrium_with": ["elemental P", "solid GaP from the Materials Project"]}, "opposite_growth": {"chemical_potentials_from_elements_at_0_K_eV": {"Ga": 0.0}, "in_equilibrium_with": ["elemental Ga"], "adds_to_formation_energy_eV": 1.05}, "unpaired_electrons": {"+3": 0, "+1": 0, "-1": 2, "-2": 1, "-3": 0}, "capture_of_a_carrier": {"charge_before": 3, "captures": "electron", "zero_phonon_line_eV": 1.71, "relaxation_energy_eV": 0.42, "mean_phonon_energy_meV": 18, "huang_rhys_factor": null, "classical_barrier_to_nonradiative_capture_eV": null, "emission_peak_if_radiative_eV": 1.29, "emission_width_at_300_K_eV": 0.35}}, "ground_state": {"method": "r²SCAN", "program": "our DFT code", "energy_above_hull_meV_per_atom": 3, "magnetic_order": "none"}, "notes_on_the_results": {"notes": ["Charges from +3 to −3 were calculated, in a supercell of 48 atoms whose images lie 10.2 Å apart. There, at one mean-value k-point, away from Γ, VASP relaxed about 38 defect structures with PBEsol, and then, with r²SCAN, the best at each charge that the defect held. A relaxation stops, often at its first step in the second functional, once it is predicted to gain under 4 meV more in the first or 8 meV in the second, and that gain is counted. One that runs out of steps may have up to 50 meV left. The size correction (after Kumagai and Oba) uses a static permittivity of 10.1.", "Aligned by the mean electrostatic potential, HSE06's valence-band top lies 0.30 eV below r²SCAN's, and its conduction-band bottom 0.07 eV above r²SCAN's, whose gap is 1.93 eV with the supercell's settings. Unless it is said below, a deep level stays put while those edges move, so its depth changes by that edge's shift.", "The level (+3/+1) takes more than one electron at once, but there the charge +2 lies 0.03 eV higher, so near that a negative U isn't shown. The level (+1/−1) takes more than one electron at once (negative U), and there the charge 0 lies 0.51 eV higher. The level (−1/−2) isn't settled, since if the localised hole comes out too deep, it comes out too near the valence band. The crossing (−1/−3) doesn't depend on that, and lies 1.53 eV above the valence-band top. At the level (−2/−3) the hole is localised on a single P (one with 2 Al and 1 Ga neighbours). Its energy is taken from the orbital that it empties, in the distorted cell with that orbital filled, since r²SCAN would spread it out, and moves with the valence-band top from r²SCAN to HSE06. In our tests holes that spread this far over their neighbours came out 0.2 to 0.3 eV too deep in a cell of the usual size.", "At a charge of −3, its 4 nearest P (at first 2.37 Å away) move about 0.1 Å inwards. At a charge of −1, with two unpaired electrons and 56% of the atoms' spin on two P, its 4 nearest P (at first 2.37 Å away) move by up to 0.2 Å inwards. At a charge of +1, one P atom nearby moves 2.4 Å, into the empty site, and then has 3 P at 2.27 Å. At a charge of +3, one P atom nearby moves 2.3 Å, into the empty site, and then has 3 P at 2.26 Å. At a charge of −2 the defect has the localised hole. 51% of its orbital is on one P. The P's bond to Ga, of 2.31 Å, lengthens by 0.03 Å, and its 2 bonds to Al, of 2.31 Å, lengthen by 0.04 Å. The P moves 0.20 Å relative to those neighbours.", "These energies put the crystal 3 meV per atom above its competing phases of other formulas, which is within the functional's error, so it is taken as level with them, which narrows the chemical potentials' range or fixes them.", "At a charge of +3 the defect can capture an electron from the conduction-band bottom, which frees 1.71 eV. The atoms then move, and give 0.42 eV to phonons, so the emission peaks at 1.29 eV. Of that relaxation, 0.07 eV is the correction for the cell's size, mostly for the ions' polarisation beyond it. The motion and its forces are only those within the cell. By the forces that set off that motion, the phonons' mean energy is 18 meV. That makes the band 0.21 eV wide at half its height in the cold, and 0.35 eV at 300 K. The classical barrier to capture and the Huang–Rhys factor are too sensitive to the small forces that were left on the initial structure to be given. Any error in HSE06's gap passes into these energies. This capture is at the level (+3/+2), 0.58 eV above the valence-band top and 1.71 eV below the conduction-band bottom. That isn't among the levels above, since the state at a charge of +2 misses being stable by 0.03 eV where it comes nearest. In that state, with one unpaired electron and 39% of the atoms' spin on two Al, one P atom nearby moves 2.3 Å, into the empty site, and then has 3 P at 2.27 Å. Stiff modes rule the phonons' mean energy, so a Huang–Rhys factor made from it would be a lower bound. In our tests in GaN, this method's emission peaks were 0.15 to 0.9 eV too low.", "Where this defect's charge is +3, an atom has left its site, or a carrier lies some way off, so the defect has no clear centre. The size correction's point charge is then put at whichever of several places, among the defect's parts, makes the correction largest. One point charge describes so extended a defect only roughly, so that energy and its levels are less sure.", "These numbers aren't settled, and are only for information. Counted from the valence-band top, the runs put the level (−1/−2) at 1.29 eV.", "The size correction reaches 2.3 eV, so the energy at a charge of −3 is less sure. The charge −2 is stable by only 0.24 eV, which is within this method's error, so it may not be stable at all. Each charge's spin was chosen at a k-point that splits degenerate levels, and in PBEsol unless another came close there, so a higher one may be the true one. At a charge of +1 and +3 it has in effect become P on Ga's site beside a vacancy of P. No barrier to that change was calculated, so a plain vacancy may persist, with other levels. Only the nearest neighbours are listed, so longer bonds may be left out."]}, "run_times": {"this_property": ["Our DFT code, r²SCAN single point (12 atoms, 36 k-points): 8 s on 4 vCPUs (AMD EPYC).", "Our DFT code, HSE06 single point with band energies (12 atoms, 36 k-points, bands at 2 k-points): 63 s on 16 vCPUs (AMD EPYC).", "Our DFT code, r²SCAN single point with band energies (12 atoms, 84 k-points, bands at 4 k-points): 11 s on 4 vCPUs (AMD EPYC).", "Our DFT code, r²SCAN DFPT Γ-point phonons, permittivity and Born charges with their ground state (12 atoms, 4×4×4 k-mesh, 6×6×6 k-mesh for the density and further k-points of its own for the field's response): 83 s on 16 vCPUs (AMD EPYC).", "pydefect, finite-size charge corrections, 52 runs: 2 to 4 s each on 4 vCPUs, summing to 2.0 min.", "Its runs, timed or not, include those on the perfect crystal, and any on an element, but not those behind its hull of competing phases."]}}